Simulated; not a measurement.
{"formula": "BiIn2GaS6", "space_group": "P2_1/m", "property": "phonon spectrum", "method": {"name": "harmonic phonons by finite displacements in r²SCAN+rVV10", "program": "The DFT code for the forces and phonopy 4.13 for the interpolation, with our own scripts for the force constants and sums", "known_error": "In our tests of r²SCAN on insulators without moments, the highest optical frequency at Γ, without any longitudinal shift, was typically 1.3% from the measured one (91 crystals) and the entropy at 298 K 1.2% (62), with nine in ten within about 6 and 4%, but one soft polar mode was 30% too low."}, "notes": ["The force constants are from frozen waves at 8 distinct wavevectors, on a superlattice that is at least 7 Å across.", "The LO–TO splitting is from Born charges and ε∞ found by perturbation theory with r²SCAN.", "The optical frequencies at Γ are without the shift of the longitudinal modes.", "The sums over the modes are given whether or not the crystal survives to each temperature, and leave out anharmonicity and thermal expansion.", "An instability between the calculated wavevectors could be missed, as could a weak one to a uniform strain.", "The Debye temperature is that of a Debye spectrum with the same mean frequency, and can lie far from the usual one, which rests on the sound waves.", "The dispersion's lines are in the reciprocal axes of the conventional cell, and run from Γ up to the wave that doubles the primitive cell. A point with * is interpolated, which is least sure for the lowest branches, and can make a real mode imaginary. At ζ = 0 the longitudinal modes have their shift for that direction. On a superlattice under 10 Å across, a low mode with * can be off by half or more, as one was in our test of HfVGe. Here the interpolation may well make the lowest modes too soft.", "Wavevectors q are in the reciprocal axes of the conventional cell.", "The vibrations are calculated without spin–orbit coupling, which can shift them with such heavy atoms.", "The remaining notes are on the crystal's structure and ground state.", "Without spin–orbit coupling, the gap in r²SCAN+rVV10 of a compound of Pb, Bi or Po can be far wider than the real one, as it is in PbTe and Bi₂Te₃.", "With spin–orbit coupling a gap in r²SCAN+rVV10 is usually too narrow, so it needn't be nearer the real one than the gap without."], "caution": "Some of these results are doubtful; see the notes after them.", "structure": {"cell": {"a": 11.186, "b": 3.8, "c": 12.283, "beta": 116.81}, "sites": [["Bi", "2e", 0.0936, 0.25, 0.388], ["In", "2e", 0.2401, 0.25, 0.7764], ["In", "2e", 0.4498, 0.25, 0.3563], ["Ga", "2e", 0.6666, 0.25, 0.9058], ["S", "2e", 0.0109, 0.25, 0.7803], ["S", "2e", 0.2381, 0.25, 0.1309], ["S", "2e", 0.4584, 0.25, 0.7336], ["S", "2e", 0.6418, 0.25, 0.0769], ["S", "2e", 0.656, 0.25, 0.5688], ["S", "2e", 0.8593, 0.25, 0.396]], "relaxed_in": "r²SCAN+rVV10", "starting_structure": "a calculated one from the Materials Project"}, "values": {"has_imaginary_modes": false, "highest_frequency_cm-1": 414, "optical_frequencies_at_gamma_cm-1": [38, 41, 42, 44, 56, 63, 65, 67, 67, 67, 73, 76, 83, 90, 95, 98, 106, 117, 123, 134, 139, 158, 178, 186, 196, 196, 199, 208, 212, 216, 219, 221, 224, 227, 230, 232, 236, 239, 254, 261, 264, 271, 274, 275, 277, 285, 297, 298, 304, 305, 306, 316, 320, 330, 339, 393, 400], "highest_longitudinal_frequency_at_gamma_cm-1": 414, "frequencies_at_zone_boundary_cm-1": {"q = (0, 0, 1/2)": [17, 28, 30, 36, 37, 42, 52, 52, 56, 64, 64, 72, 72, 74, 74, 76, 88, 94, 100, 102, 118, 125, 137, 140, 159, 178, 184, 196, 200, 202, 210, 214, 214, 220, 221, 226, 226, 229, 232, 237, 254, 260, 262, 267, 274, 276, 277, 280, 297, 297, 300, 305, 305, 306, 315, 322, 332, 336, 394, 413], "q = (1/2, 0, 0)": [26, 30, 30, 32, 39, 44, 52, 54, 59, 61, 64, 65, 66, 72, 78, 83, 96, 97, 98, 101, 115, 125, 136, 140, 159, 177, 189, 192, 194, 198, 214, 216, 217, 223, 224, 227, 231, 232, 233, 236, 239, 260, 263, 271, 274, 276, 276, 285, 288, 297, 299, 303, 305, 306, 318, 320, 330, 351, 394, 401], "q = (1/2, 0, 1/2)": [26, 26, 38, 39, 42, 46, 47, 54, 56, 60, 66, 70, 73, 73, 76, 79, 87, 95, 98, 99, 116, 125, 138, 139, 162, 176, 191, 191, 194, 204, 210, 215, 215, 219, 221, 224, 227, 232, 239, 240, 248, 261, 264, 269, 269, 275, 278, 282, 288, 299, 300, 304, 305, 306, 317, 322, 332, 339, 398, 402], "q = (1/2, 1/2, 1/2)": [51, 51, 61, 61, 67, 67, 71, 71, 77, 77, 88, 88, 97, 97, 98, 98, 119, 119, 128, 128, 151, 151, 165, 165, 180, 180, 193, 193, 212, 212, 216, 216, 232, 232, 234, 234, 244, 244, 255, 255, 265, 265, 266, 266, 275, 275, 280, 280, 292, 292, 305, 305, 306, 306, 316, 316, 345, 345, 379, 379], "q = (0, 1/2, 1/2)": [51, 51, 63, 63, 65, 65, 69, 69, 75, 75, 88, 88, 96, 96, 102, 102, 117, 117, 128, 128, 152, 152, 164, 164, 182, 182, 197, 197, 205, 205, 224, 224, 229, 229, 231, 231, 243, 243, 255, 255, 263, 263, 269, 269, 275, 275, 279, 279, 292, 292, 305, 305, 305, 305, 317, 317, 344, 344, 379, 379], "q = (1/2, 1/2, 0)": [51, 51, 61, 61, 66, 66, 70, 70, 76, 76, 90, 90, 95, 95, 100, 100, 117, 117, 131, 131, 148, 148, 166, 166, 180, 180, 196, 196, 209, 209, 216, 216, 232, 232, 235, 235, 246, 246, 255, 255, 258, 258, 267, 267, 275, 275, 281, 281, 292, 292, 305, 305, 306, 306, 316, 316, 345, 345, 379, 379], "q = (0, 1/2, 0)": [51, 51, 63, 63, 65, 65, 69, 69, 76, 76, 90, 90, 94, 94, 100, 100, 118, 118, 130, 130, 149, 149, 166, 166, 180, 180, 194, 194, 209, 209, 219, 219, 231, 231, 236, 236, 243, 243, 255, 255, 261, 261, 269, 269, 276, 276, 278, 278, 293, 293, 305, 305, 305, 305, 317, 317, 344, 344, 379, 379]}, "dispersion_cm-1": {"(ζ, 0, 0)": {"ζ = 0": [0, 0, 0, 38, 41, 42, 44, 56, 63, 65, 67, 67, 73, 73, 78, 83, 95, 96, 98, 106, 117, 123, 134, 139, 158, 178, 186, 196, 197, 204, 208, 216, 216, 221, 224, 226, 230, 232, 235, 239, 254, 255, 261, 271, 274, 275, 275, 277, 289, 297, 300, 304, 305, 306, 317, 320, 330, 351, 393, 401], "ζ = 1/4*": [15, 16, 29, 38, 38, 39, 44, 55, 62, 63, 64, 66, 72, 72, 78, 83, 95, 96, 98, 104, 115, 125, 136, 140, 158, 177, 187, 194, 195, 200, 212, 216, 217, 221, 225, 227, 230, 232, 234, 238, 243, 261, 262, 271, 274, 276, 276, 280, 289, 297, 300, 304, 305, 306, 318, 320, 330, 351, 394, 401], "ζ = 1/2": [26, 30, 30, 32, 39, 44, 52, 54, 59, 61, 64, 65, 66, 72, 78, 83, 96, 97, 98, 101, 115, 125, 136, 140, 159, 177, 189, 192, 194, 198, 214, 216, 217, 223, 224, 227, 231, 232, 233, 236, 239, 260, 263, 271, 274, 276, 276, 285, 288, 297, 299, 303, 305, 306, 318, 320, 330, 351, 394, 401]}, "(0, ζ, 0)": {"ζ = 0": [0, 0, 0, 38, 41, 44, 44, 56, 63, 65, 67, 67, 67, 73, 76, 83, 90, 95, 98, 106, 117, 123, 134, 158, 165, 186, 186, 196, 197, 199, 208, 212, 219, 221, 222, 227, 230, 232, 236, 239, 247, 254, 264, 271, 274, 275, 277, 282, 285, 297, 298, 304, 306, 316, 320, 330, 334, 339, 393, 400], "ζ = 1/4*": [33, 35, 41, 54, 56, 64, 64, 67, 71, 75, 76, 76, 81, 82, 96, 104, 106, 111, 114, 119, 137, 144, 150, 154, 181, 190, 195, 197, 208, 212, 218, 224, 226, 227, 232, 234, 236, 241, 241, 254, 257, 258, 262, 264, 271, 271, 277, 277, 289, 292, 298, 298, 308, 310, 315, 321, 337, 342, 384, 386], "ζ = 1/2": [51, 51, 63, 63, 65, 65, 69, 69, 76, 76, 90, 90, 94, 94, 100, 100, 118, 118, 130, 130, 149, 149, 166, 166, 180, 180, 194, 194, 209, 209, 219, 219, 231, 231, 236, 236, 243, 243, 255, 255, 261, 261, 269, 269, 276, 276, 278, 278, 293, 293, 305, 305, 305, 305, 317, 317, 344, 344, 379, 379]}, "(0, 0, ζ)": {"ζ = 0": [0, 0, 0, 38, 41, 42, 44, 56, 63, 65, 67, 67, 68, 73, 76, 83, 90, 95, 98, 106, 117, 123, 135, 139, 158, 178, 186, 196, 197, 208, 212, 216, 216, 219, 221, 224, 228, 230, 232, 239, 254, 261, 261, 267, 274, 275, 277, 281, 297, 297, 300, 304, 305, 306, 316, 320, 330, 339, 393, 414], "ζ = 1/4*": [13, 18, 29, 33, 38, 42, 46, 56, 59, 63, 64, 69, 69, 73, 76, 83, 94, 95, 98, 99, 118, 125, 136, 140, 159, 178, 185, 196, 197, 207, 210, 215, 216, 220, 221, 225, 225, 231, 232, 237, 254, 261, 262, 267, 274, 275, 277, 281, 297, 297, 300, 305, 305, 306, 316, 321, 331, 338, 393, 414], "ζ = 1/2": [17, 28, 30, 36, 37, 42, 52, 52, 56, 64, 64, 72, 72, 74, 74, 76, 88, 94, 100, 102, 118, 125, 137, 140, 159, 178, 184, 196, 200, 202, 210, 214, 214, 220, 221, 226, 226, 229, 232, 237, 254, 260, 262, 267, 274, 276, 277, 280, 297, 297, 300, 305, 305, 306, 315, 322, 332, 336, 394, 413]}}, "density_of_states": {"bin_width_cm-1": 25, "percent_of_modes": [1, 5, 12, 9, 6, 3, 3, 7, 8, 11, 10, 9, 8, 3, 0, 3, 0]}, "mean_frequency_cm-1": 193, "mean_frequency_by_element_cm-1": {"Bi": 78, "In": 119, "Ga": 176, "S": 240}, "debye_temperature_of_the_mean_frequency_K": 371, "widest_gap_cm-1": 27, "branch_groups": [{"branches": 58, "range_cm-1": [0, 352], "kinetic_energy_percent": {"S": 59, "In": 21, "Bi": 10}}, {"branches": 2, "range_cm-1": [379, 414], "kinetic_energy_percent": {"S": 78, "Ga": 21}}], "zero_point_energy_meV_per_atom": 35.9, "vibrational_free_energy_meV_per_atom": {"50 K": 35, "100 K": 31, "200 K": 13, "298 K": -16, "600 K": -146, "1000 K": -377}, "vibrational_entropy_J_per_K_mol_atoms": {"50 K": 4.3, "100 K": 11.4, "200 K": 23.6, "298 K": 32.3, "600 K": 49.0, "1000 K": 61.5}, "isochoric_heat_capacity_J_per_K_mol_atoms": {"50 K": 6.8, "100 K": 13.9, "200 K": 20.7, "298 K": 22.9, "600 K": 24.4, "1000 K": 24.7}, "isochoric_specific_heat_at_298_K_J_per_g_K": 0.326, "mean_on_site_force_constant_N_per_m": {"Bi": 114, "In": 128, "Ga": 175, "S": 120}, "rms_displacement_along_one_axis_at_298_K_Å": null, "rms_displacement_along_one_axis_at_0_K_Å": null, "rms_displacement_by_axis_at_298_K_Å": null}, "ground_state": {"method": "r²SCAN+rVV10", "program": "dft", "energy_above_hull_meV_per_atom": 0, "magnetic_order": "none"}, "notes_on_the_results": {"notes": ["No mode is imaginary at the wavevectors that were calculated. Between them the interpolation dips to 7i cm⁻¹ in a few modes, which is probably its own error.", "The zone's boundary is listed only where a wave doubles the cell. The softest mode there has 42% of its kinetic energy on Bi, 31% on In and 22% on S.", "The displacements are unsettled and may be far off, and the sums at 50 to 200 K are less sure than the rest, since they rest on the longest waves, which the interpolation makes too soft."]}, "run_times": {"this_property": ["r²SCAN+rVV10 single point, 161 runs: from 17 s (20 atoms, 96 k-points) to 3.0 min (40 atoms, 48 k-points) on 16 vCPUs, summing to 3.1 h.", "r²SCAN DFPT permittivity and Born charges with their ground state (20 atoms, 40 k-points, further k-points of its own for the field's response): 4.7 min on 4 vCPUs (Intel Xeon 6975P-C).", "phonopy, phonon spectrum and thermal properties from given force constants (20 atoms): 5 s on 4 vCPUs (AMD EPYC).", "phonopy, phonon density of states from given force constants (20 atoms): 3 s on 4 vCPUs (AMD EPYC).", "phonopy, phonon dispersion from given force constants (20 atoms): 2 s on 4 vCPUs (AMD EPYC).", "Together these used 51 vCPU-hours."]}}